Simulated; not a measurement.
{"formula": "Ba3ThSe7", "space_group": "Imm2", "property": "relaxed structure and ground state", "method": {"name": "rev-vdW-DF2", "program": "VASP 6.6.1", "in_general": "The crystal is relaxed with density functional theory in VASP, a plane-wave PAW code, using rev-vdW-DF2, a nonlocal van der Waals functional, with spin. DFT starts from a learned potential's guess (PET-MAD or PET-OMat) where that lies near the starting structure, and from the starting structure too where the guess goes far. A few collinear magnetic orders are tried wherever a moment survives, and the relaxation keeps the starting symmetry unless such an order lowers it. All this is at 0 K, for perfectly ordered crystals, without zero-point energy, spin–orbit coupling or a Hubbard U. VASP gives the energies, forces and stresses, and our own optimiser moves the atoms and the cell, with the stress corrected for the finite cutoff."}, "notes": ["Thorium has no stable isotope, so this crystal is radioactive."], "structure": {"cell": {"a": 5.816, "b": 12.464, "c": 9.515}, "sites": [["Ba", "2a", 0, 0, 0], ["Ba", "4d", 0, 0.2608, 0.2898], ["Th", "2b", 0, 0.5, 0.906], ["Se", "2a", 0, 0, 0.3496], ["Se", "4c", 0.2917, 0, 0.6973], ["Se", "4d", 0, 0.2656, 0.946], ["Se", "4d", 0, 0.4029, 0.6109]], "relaxed_in": "rev-vdW-DF2", "starting_structure": "a calculated one from the Materials Project", "before_relaxation": {"space_group": "Imm2", "cell": {"a": 5.867, "b": 12.618, "c": 9.625}, "sites": [["Ba", "2a", 0, 0, 0], ["Ba", "4d", 0, 0.2606, 0.2925], ["Th", "2b", 0, 0.5, 0.9085], ["Se", "2a", 0, 0, 0.35], ["Se", "4c", 0.2969, 0, 0.6985], ["Se", "4d", 0, 0.268, 0.9487], ["Se", "4d", 0, 0.4057, 0.614]]}}, "values": {"volume_Å3_per_atom": 31.35, "density_g_per_cm3": 5.76, "formation_energy_eV_per_atom": -1.696, "band_gap_eV": 0.74, "least_direct_gap_eV": 0.76, "magnetic_order": "none"}, "notes_on_the_results": {"notes": ["Relaxed Ba₃ThSe₇: space group Imm2, 11 atoms in the primitive cell, 31.35 Å³ per atom, 5.76 g/cm³", "Neighbours: Ba1 has 9 Se at 3.32 to 3.35 Å. Ba2 has 9 Se at 3.27 to 3.94 Å. Th has 8 Se at 2.95 to 3.06 Å. Se1 has 2 Th at 2.96 Å (159° apart) and 3 Ba (2 at 3.30 and 1 at 3.33 Å). Se2 has 1 Se at 2.42 Å, 1 Th at 3.02 Å and 3 Ba at 3.34 Å. Se3 has 1 Th at 2.95 Å and 4 Ba (1 at 3.27, 2 at 3.28 and 1 at 3.35 Å). Se4 has 1 Se at 2.42 Å, 1 Th at 3.06 Å and 5 Ba (2 at 3.32, 1 at 3.53 and 2 at 3.94 Å).", "Formation energy: −1.696 eV per atom, from bcc Ba (space group Im-3m), fcc Th (space group Fm-3m) and trigonal Se (space group P3_121).", "Magnetism: no moments survive from a start with parallel spins.", "Band gap (rev-vdW-DF2): 0.74 eV, indirect, from a point near k = (0.54, 0, 0) to the zone-boundary point k = (0.5, 0.5, 0). At their nearest, the two edges' k-points lie 0.26 Å⁻¹ apart. The least direct gap is 0.76 eV, at a point near k = (0.5, 0.06, 0). Here k is in the reciprocal axes of the conventional cell."]}, "run_times": {"this_calculation": ["VASP, rev-vdW-DF2 single point, 2 runs (11 atoms): 55 s (3×3×3 k-mesh, spin-polarised, light settings) and 2.2 min (72 k-points) on 16 vCPUs.", "The learned potential PET-OMat, finite-difference Hessian to precondition DFT's relaxation, 2 runs (11 atoms): 10 to 12 s each on 4 vCPUs (Intel Xeon).", "VASP, rev-vdW-DF2 relaxation, 2 runs (11 atoms): 2.7 min (3×3×3 k-mesh, 4 steps) and 3.9 min (72 k-points, 3 steps) on 16 vCPUs (Intel Xeon).", "VASP, rev-vdW-DF2 single point with band energies (11 atoms, 72 k-points, bands at 132 k-points): 5.0 min on 16 vCPUs (AMD EPYC).", "Together these used 4.0 vCPU-hours."]}}